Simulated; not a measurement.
{"material": "amorphous SiO₂/largely crystalline HfO₂ with an oxide layer of 50% Ba and 50% Ta", "family": "dipole layers between amorphous silica and largely crystalline hafnia", "design": {"dopant": "Ta", "codopant": "Ba", "share": 50}, "added_cations_1e14_per_cm2": {"Ba": 3.63, "Ta": 3.63}, "method": "Learned potentials made this structure. NEP89 quenched the two films, and PET-MAD relaxed them, and then, with every mass set to 25 u, melted the middle of the stack at 5000 K, held it at 3200 K for 4.5 ps, cooled it to 1400 K in 9 ps and then to 100 K, and relaxed it. r²SCAN at 500 eV (PAW, Γ point, dipole correction) then relaxed it for up to 12 steps, towards 0.12 eV/Å. Atoms tagged 0 stayed where the potentials put them, and those tagged 2 moved as one body. The undoped stacks' and crystalline oxides' values were calculated beforehand in the DFT code, with the same PAW files. A threshold shift is the vacuum step of a blank, which is the same stack with a layer of HfO₂, less this stack's.", "check_against_measurements": "This method missed its check: for six elements, differences between mean shifts were 0.32 V off, where 0.25 was allowed and predicting no change gives 0.44. That supports a large change's direction, and not its size. The other quantities are unchecked. No measured shift was compared for Ba.", "limits": "There is no silicon channel, gate metal or fixed charge, and the layer was put at the interface by hand. The potentials have no explicit long-range electrostatics. PET-MAD's energies favour large dipoles more than r²SCAN's do, so it probably exaggerates differences between layers. The slab's free faces can set its gap. The melt's height is fixed by an assumed volume for each oxide, which the added thickness mostly repeats.", "note": "This is one small glass. Its step scatters from glass to glass by 0.6 to 1.2 V, depending on the layer, so only the mean of many is a prediction. A state's shares are as the DFT code divides it among the atoms, and another division would give other shares.", "zero_of_the_shifts": "The blank only adds HfO₂ to HfO₂, which should shift nothing, yet its vacuum step lies 0.26 ± 0.05 V from that of the stack with no layer, for an unknown cause. So the zero of these shifts is unsure by about that much, and those from the blank were mostly more negative than the measured ones.", "threshold_shift_of_all_cells_V": {"mean": -0.731, "standard_error": 0.082, "cells": 128, "mean_from_the_stack_with_no_layer": -0.466}, "r2SCAN": {"vacuum_step_hafnia_less_silica_eV": -0.214, "slab_gap_eV": 3.64, "highest_filled_state_shares": {"O": 0.94, "Si": 0.0, "Hf": 0.06, "Ta": 0.0, "Ba": 0.0}, "lowest_empty_state_shares": {"O": 0.37, "Si": 0.0, "Hf": 0.11, "Ta": 0.49, "Ba": 0.03}, "threshold_shift_V": -1.714, "largest_force_left_eV_per_angstrom": 0.105, "dopants": {"Ba": {"effective_coordination_number": 6.07, "oxygen_bond_angstrom": 2.725, "share_of_its_oxygens_on_Si": 0.39, "share_of_its_oxygens_on_Hf": 0.39}, "Ta": {"effective_coordination_number": 4.93, "oxygen_bond_angstrom": 1.938, "share_of_its_oxygens_on_Si": 0.12, "share_of_its_oxygens_on_Hf": 0.53}}, "Si_O_Si_bridges": 46, "oxygens_on_one_Si": 4, "O_O_bonds": 0}, "structure_from_the_learned_potentials": {"cell_angstrom": [10.5, 10.5, 30.0], "elements": "O O O O Si O O Si Si Si O O Si O O O O Si Si O O O O O Si Si O Si O O O O O Si Si Si O Si Si Si Si O O O O O O Si O O O O O O O O O O Si Si Si O O Si O O Si O O O Si O O O O O Hf O O Hf O O O O Hf O O O O O O O Hf O Hf O Hf O O Hf O O Hf Hf Hf Hf O Hf Hf O O Hf O O Hf O O O O O O Hf Hf O Hf O O O O O Hf Hf Hf O O Hf O Hf O O Hf O O O O O O O Ta O O O Ta Ba Ba Ta O Ba O O O O Ba Ta O O", "tags": "1011010000011000100100010110010101111111100011011001010111101110100100012111122221221221111122111222111211122112121221212111211212122222122112221111111111111111111111", "positions_angstrom": [[3.69, 6.852, 12.432], [8.428, 9.501, 7.552], [1.22, 2.366, 9.772], [2.026, 6.879, 10.562], [6.46, 1.243, 6.076], [8.374, 7.827, 12.458], [7.334, 5.438, 5.793], [0.918, 10.482, 6.59], [5.293, 10.36, 8.321], [8.407, 6.592, 6.251], [3.147, 2.494, 6.159], [9.25, 4.767, 12.809], [7.166, 7.97, 11.461], [2.041, 4.934, 6.129], [6.105, 4.55, 8.043], [6.341, 0.931, 7.668], [5.078, 10.361, 9.898], [0.314, 2.493, 8.403], [7.405, 8.448, 8.248], [1.744, 9.709, 10.211], [0.814, 1.424, 7.313], [8.409, 8.034, 5.421], [5.873, 8.886, 7.859], [4.561, 5.314, 10.155], [0.693, 5.272, 6.997], [5.154, 10.294, 11.495], [5.47, 1.309, 12.025], [3.574, 0.929, 6.204], [9.287, 2.164, 8.796], [7.437, 1.197, 10.382], [3.861, 0.274, 7.68], [3.706, 9.936, 12.092], [2.281, 0.068, 5.692], [0.426, 9.347, 9.326], [2.119, 7.114, 12.156], [0.176, 4.898, 12.048], [9.061, 2.557, 14.076], [0.702, 6.537, 9.708], [9.003, 1.219, 10.072], [8.118, 3.687, 13.387], [2.134, 9.95, 11.755], [7.872, 6.982, 7.743], [10.147, 10.115, 5.642], [5.003, 0.852, 5.406], [6.189, 9.208, 12.032], [10.329, 7.886, 9.654], [0.218, 3.897, 7.662], [6.421, 2.255, 11.092], [1.608, 0.947, 12.12], [9.927, 5.966, 6.226], [1.153, 6.205, 8.225], [6.164, 6.676, 11.668], [7.592, 0.254, 5.416], [1.631, 8.625, 12.593], [3.555, 4.084, 8.17], [7.264, 3.201, 12.081], [4.781, 4.536, 12.689], [5.464, 2.883, 9.953], [0.825, 2.152, 11.353], [6.264, 4.364, 6.411], [4.816, 5.755, 11.713], [9.727, 10.318, 9.785], [10.437, 5.334, 10.499], [4.898, 4.13, 9.083], [9.738, 1.843, 11.381], [6.743, 2.852, 5.961], [3.355, 4.049, 6.544], [1.057, 3.541, 12.147], [0.94, 9.397, 7.794], [4.732, 4.597, 5.856], [8.635, 9.6, 5.943], [7.436, 8.352, 9.881], [4.509, 9.577, 22.779], [8.982, 9.023, 18.42], [9.071, 0.732, 16.325], [5.783, 2.641, 20.007], [9.758, 4.31, 18.901], [7.278, 0.831, 24.538], [1.98, 9.576, 22.572], [0.738, 2.578, 24.161], [7.278, 7.834, 24.55], [8.44, 6.092, 18.757], [7.278, 4.326, 24.544], [4.835, 4.332, 24.587], [4.707, 7.497, 19.242], [4.834, 7.826, 24.59], [4.513, 2.58, 22.774], [8.733, 7.765, 21.038], [8.396, 0.614, 20.885], [8.339, 4.392, 20.883], [5.415, 4.212, 17.46], [2.979, 0.949, 20.968], [5.983, 2.578, 24.167], [9.756, 9.577, 22.781], [4.538, 3.964, 19.385], [0.844, 8.146, 20.129], [7.746, 2.461, 20.359], [4.836, 0.83, 24.59], [7.229, 6.086, 22.589], [5.982, 9.577, 24.17], [7.885, 3.433, 18.409], [7.699, 8.907, 16.019], [2.177, 2.404, 17.06], [0.733, 6.078, 24.163], [1.344, 2.347, 20.514], [2.29, 9.614, 20.446], [0.62, 0.299, 20.268], [3.395, 7.828, 23.058], [5.977, 6.079, 24.17], [9.84, 2.513, 19.9], [0.244, 2.907, 17.598], [8.642, 7.83, 23.072], [3.271, 4.578, 20.91], [7.228, 9.579, 22.585], [7.453, 6.256, 20.496], [4.512, 6.08, 22.77], [10.09, 4.332, 24.592], [5.933, 10.491, 17.582], [2.031, 7.831, 24.536], [7.057, 2.31, 16.09], [9.758, 6.082, 22.777], [1.824, 6.083, 20.36], [9.533, 9.437, 20.237], [6.621, 7.96, 19.606], [3.398, 4.329, 23.055], [2.156, 0.407, 17.84], [3.191, 6.179, 18.669], [1.985, 2.58, 22.572], [5.581, 5.659, 19.926], [2.031, 4.325, 24.53], [2.001, 5.887, 17.001], [3.4, 0.828, 23.056], [8.646, 4.33, 23.07], [10.091, 0.83, 24.59], [9.76, 2.582, 22.778], [0.736, 9.576, 24.162], [7.297, 6.129, 16.391], [8.648, 0.829, 23.067], [2.031, 0.826, 24.526], [0.692, 5.729, 18.429], [7.442, 7.716, 17.703], [1.982, 6.084, 22.577], [10.089, 7.826, 24.594], [7.233, 2.584, 22.583], [0.678, 4.426, 20.535], [2.533, 4.195, 16.191], [3.775, 9.336, 19.005], [2.659, 2.936, 18.983], [7.081, 0.313, 16.148], [5.997, 0.134, 14.72], [7.153, 4.349, 14.493], [1.094, 7.104, 15.852], [9.784, 2.412, 15.872], [4.767, 2.737, 14.31], [0.477, 9.452, 16.623], [3.944, 10.338, 17.289], [5.38, 7.695, 17.38], [5.362, 7.993, 14.605], [3.968, 1.596, 16.515], [9.184, 4.239, 16.298], [3.314, 7.717, 20.915], [3.445, 9.239, 15.957], [9.231, 6.779, 14.572], [7.156, 4.196, 16.706], [0.988, 1.8, 15.425], [1.02, 6.078, 12.822]]}, "structure_after_r2SCAN": {"cell_angstrom": [10.5, 10.5, 30.0], "elements": "O O O O Si O O Si Si Si O O Si O O O O Si Si O O O O O Si Si O Si O O O O O Si Si Si O Si Si Si Si O O O O O O Si O O O O O O O O O O Si Si Si O O Si O O Si O O O Si O O O O O Hf O O Hf O O O O Hf O O O O O O O Hf O Hf O Hf O O Hf O O Hf Hf Hf Hf O Hf Hf O O Hf O O Hf O O O O O O Hf Hf O Hf O O O O O Hf Hf Hf O O Hf O Hf O O Hf O O O O O O O Ta O O O Ta Ba Ba Ta O Ba O O O O Ba Ta O O", "tags": "1011010000011000100100010110010101111111100011011001010111101110100100012111122221221221111122111222111211122112121221212111211212122222122112221111111111111111111111", "positions_angstrom": [[3.747, 6.875, 12.403], [8.428, 9.501, 7.552], [1.226, 2.364, 9.765], [2.071, 6.907, 10.542], [6.46, 1.243, 6.076], [8.4, 7.868, 12.437], [7.334, 5.438, 5.793], [0.918, 10.482, 6.59], [5.293, 10.36, 8.321], [8.407, 6.592, 6.251], [3.147, 2.494, 6.159], [9.295, 4.816, 12.764], [7.195, 8.002, 11.443], [2.041, 4.934, 6.129], [6.105, 4.55, 8.043], [6.341, 0.931, 7.668], [5.088, 10.383, 9.894], [0.314, 2.493, 8.403], [7.405, 8.448, 8.248], [1.761, 9.726, 10.195], [0.814, 1.424, 7.313], [8.409, 8.034, 5.421], [5.873, 8.886, 7.859], [4.583, 5.356, 10.108], [0.693, 5.272, 6.997], [5.18, 10.33, 11.49], [5.497, 1.34, 12.02], [3.574, 0.929, 6.204], [9.287, 2.164, 8.796], [7.439, 1.209, 10.371], [3.861, 0.274, 7.68], [3.729, 9.965, 12.071], [2.281, 0.068, 5.692], [0.435, 9.355, 9.331], [2.177, 7.126, 12.138], [0.232, 4.909, 12.032], [9.087, 2.594, 14.009], [0.738, 6.554, 9.711], [9.005, 1.22, 10.072], [8.162, 3.742, 13.334], [2.159, 9.959, 11.737], [7.872, 6.982, 7.743], [10.147, 10.115, 5.642], [5.003, 0.852, 5.406], [6.216, 9.238, 12.012], [10.35, 7.892, 9.668], [0.218, 3.897, 7.662], [6.44, 2.284, 11.083], [1.603, 0.94, 12.113], [9.927, 5.966, 6.226], [1.153, 6.205, 8.225], [6.203, 6.704, 11.617], [7.592, 0.254, 5.416], [1.668, 8.631, 12.574], [3.555, 4.084, 8.17], [7.307, 3.25, 12.026], [4.819, 4.531, 12.592], [5.459, 2.888, 9.949], [0.832, 2.15, 11.348], [6.264, 4.364, 6.411], [4.857, 5.786, 11.667], [9.732, 10.322, 9.777], [10.495, 5.335, 10.484], [4.898, 4.13, 9.083], [9.746, 1.847, 11.371], [6.743, 2.852, 5.961], [3.355, 4.049, 6.544], [1.085, 3.537, 12.137], [0.94, 9.397, 7.794], [4.732, 4.597, 5.856], [8.635, 9.6, 5.943], [7.458, 8.385, 9.869], [4.62, 9.684, 22.662], [9.11, 9.122, 18.32], [9.149, 0.871, 16.356], [5.903, 2.786, 19.858], [9.863, 4.445, 18.86], [7.389, 0.937, 24.422], [2.091, 9.682, 22.456], [0.849, 2.684, 24.044], [7.389, 7.94, 24.434], [8.522, 6.201, 18.642], [7.388, 4.433, 24.428], [4.946, 4.438, 24.47], [4.805, 7.61, 19.124], [4.945, 7.932, 24.473], [4.624, 2.686, 22.657], [8.828, 7.868, 20.92], [8.498, 0.716, 20.761], [8.455, 4.508, 20.759], [5.517, 4.364, 17.339], [3.092, 1.059, 20.845], [6.094, 2.685, 24.051], [9.867, 9.683, 22.665], [4.634, 4.088, 19.256], [0.957, 8.248, 20.055], [7.852, 2.564, 20.254], [4.947, 0.936, 24.473], [7.34, 6.193, 22.473], [6.092, 9.684, 24.054], [8.015, 3.566, 18.276], [7.822, 9.046, 15.924], [2.244, 2.509, 16.979], [0.844, 6.185, 24.047], [1.447, 2.45, 20.425], [2.397, 9.731, 20.339], [0.728, 0.409, 20.174], [3.506, 7.934, 22.942], [6.088, 6.185, 24.054], [9.946, 2.621, 19.793], [0.318, 3.08, 17.491], [8.753, 7.936, 22.955], [3.394, 4.691, 20.794], [7.338, 9.686, 22.469], [7.537, 6.364, 20.388], [4.623, 6.186, 22.654], [10.201, 4.438, 24.475], [6.029, 10.617, 17.507], [2.142, 7.938, 24.42], [7.144, 2.435, 16.015], [9.869, 6.188, 22.661], [1.936, 6.202, 20.268], [9.648, 9.54, 20.139], [6.714, 8.073, 19.504], [3.509, 4.436, 22.939], [2.229, 0.496, 17.736], [3.294, 6.282, 18.543], [2.096, 2.687, 22.456], [5.678, 5.775, 19.795], [2.142, 4.431, 24.413], [2.074, 5.967, 16.915], [3.511, 0.935, 22.939], [8.757, 4.436, 22.954], [10.202, 0.936, 24.473], [9.871, 2.688, 22.661], [0.847, 9.682, 24.046], [7.381, 6.278, 16.273], [8.759, 0.936, 22.951], [2.142, 0.932, 24.41], [0.782, 5.853, 18.354], [7.558, 7.855, 17.615], [2.093, 6.191, 22.46], [10.2, 7.933, 24.478], [7.344, 2.69, 22.467], [0.801, 4.533, 20.456], [2.631, 4.285, 16.094], [3.879, 9.451, 18.899], [2.743, 3.051, 18.879], [7.172, 0.437, 16.078], [6.078, 0.25, 14.656], [7.186, 4.441, 14.408], [1.22, 7.214, 15.759], [9.847, 2.531, 15.812], [4.869, 2.836, 14.317], [0.583, 9.603, 16.419], [4.031, 10.438, 17.192], [5.483, 7.859, 17.267], [5.489, 8.096, 14.578], [4.056, 1.722, 16.48], [9.275, 4.391, 16.102], [3.434, 7.827, 20.796], [3.519, 9.376, 15.836], [9.332, 6.836, 14.539], [7.261, 4.339, 16.611], [1.039, 1.878, 15.357], [1.094, 6.075, 12.798]]}, "run_times": ["melt and quench of 2 cells with the learned potential PET-MAD, 64 runs (166 atoms): 1,967 to 9,373 s each on 4 vCPUs (AMD EPYC, Intel Xeon).", "r²SCAN relaxation, 128 runs (166 atoms): 128 to 1,095 s each on 16 vCPUs (AMD EPYC, Intel Xeon).", "HSE06 single point, 4 runs (166 atoms): 546 to 1,048 s each on 16 vCPUs (AMD EPYC, Intel Xeon)."]}